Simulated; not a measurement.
{"formula": "MgFe4(PO4)4", "space_group": "P1", "property": "relaxed structure and formation energy", "method": {"name": "r²SCAN+U (U = 2.5 eV on Fe)", "program": "dft", "known_error": "On oxides and halides with a U in our tests, it missed measured formation enthalpies by 0.03 eV per atom and volumes by 1% on average. Its competing phases and elements may have used any of our builds. Put on one zero, their energies agreed within 0.13 meV per atom in nine of ten, but about one magnetic run in fifty ended in another state."}, "notes": ["A learned potential took the relaxation's first steps, and DFT finished it. No distortion of lower symmetry was looked for, except any that an order of spins or orbitals brings, so the crystal may be unstable against one.", "The hull is built from a list of measured and predicted phases of these elements, in the same method. Most of those were relaxed by a learned potential and then loosely by DFT, which in a few left the potential's cell as it was.", "The energies of the metals with a U, and of O₂, F₂ and Cl₂, each have a shift that is fitted to measured formation enthalpies.", "A label such as Fe1 counts that element's sites, in the structure's order.", "The formation energy is relative to hcp Mg, Fe's fitted energy, black P (measured enthalpies usually start from red P or else from white P, which lies higher) and O₂'s fitted energy.", "Its gap is called direct or indirect in the zone of the magnetic cell, which is twice as large as the crystal's primitive cell and folds its bands.", "In our tests on oxides, the gap in r²SCAN with a U missed measured ones by 0.5 eV on average, and was about as often too wide as too narrow.", "r²SCAN+U can choose the wrong magnetic order, or give one to a crystal that really has none."], "caution": "Some of these results are doubtful; see the notes after them.", "values": {"formation_energy_eV_per_atom": -2.25, "energy_above_hull_meV_per_atom": 75, "band_gap_eV": 1.39, "gap_is_direct": true, "least_direct_gap_eV": 1.39, "density_g_per_cm3": 3.08, "volume_Å3_per_atom": 13.54, "magnetic_order": "antiferromagnetic", "kind_of_order_is_decided_in_this_method": true, "net_moment_μB_per_formula_unit": 0.0, "dimensions_of_bonding": 3, "is_polar": true, "nearest_neighbours_Å": {"P–O": 1.51, "Fe–O": 1.86, "Mg–O": 1.96}, "neighbours": {"Mg": "4 O (1 at 1.96 and 3 at 2.00 Å) [MgO₄, with angles of 96 to 131°]", "Fe1 and Fe3": "4 O at 1.86 to 1.90 Å [FeO₄ tetrahedron, angles 101 to 119°]", "Fe2": "5 O (4 at 1.97 to 2.15 and 1 at 2.63 Å)", "Fe4": "6 O (4 at 1.96 to 2.23 and 2 at 2.72 to 2.82 Å) [1 more O at 3.32 Å]", "P1, P2, P3 and P4": "4 O at 1.51 to 1.57 Å", "O1, O3, O4, O7, O8, O9, O12, O15 and O16": "1 P at 1.51 to 1.55 Å and 1 Fe at 1.86 to 1.97 Å (P–O–Fe 111 to 137°)", "O2, O6 and O13": "1 P at 1.53 to 1.56 Å, 1 Mg at 1.96 to 2.00 Å and 1 Fe at 2.15 to 2.23 Å", "O5": "1 P at 1.57 Å, 1 Fe at 1.97 Å and 1 Mg at 2.00 Å", "O10, O11 and O14": "1 P at 1.53 to 1.56 Å and 2 Fe (1 at 1.90 to 2.01 and 1 at 2.63 to 2.82 Å)"}, "shortest_distances_of_other_pairs_Å": {"Fe–P": 2.87, "Mg–Fe": 3.06}, "lowest_mixture_of_other_formulas": [{"formula": "Fe7(PO4)6", "space_group": "P-1", "share_of_atoms": 0.74, "formation_energy_eV_per_atom": -2.199, "structure_is_from": "the Materials Project"}, {"formula": "Mg3(PO4)2", "space_group": "P2_1/c", "share_of_atoms": 0.173, "formation_energy_eV_per_atom": -2.946, "structure_is_from": "the Materials Project"}, {"formula": "Fe3(PO4)2", "space_group": "P2_1/c", "share_of_atoms": 0.087, "formation_energy_eV_per_atom": -2.156, "structure_is_from": "the Materials Project"}], "energy_above_that_mixture_meV_per_atom": 75}, "structure": {"cell": {"a": 5.056, "b": 6.955, "c": 9.693, "alpha": 87.66, "beta": 84.06, "gamma": 87.51}, "sites": [["Mg", "1a", -0.0198, 0.0016, 0.0116], ["Fe", "1a", 0.1325, 0.5196, 0.5055], ["Fe", "1a", 0.4842, 0.0347, 0.2197], ["Fe", "1a", 0.6108, 0.0107, 0.6626], ["Fe", "1a", 0.905, 0.4915, 0.0433], ["P", "1a", 0.111, 0.7652, 0.7596], ["P", "1a", 0.4665, 0.2574, 0.9267], ["P", "1a", 0.6702, 0.2876, 0.412], ["P", "1a", 0.9911, 0.7523, 0.2567], ["O", "1a", 0.0446, 0.5797, 0.6931], ["O", "1a", 0.0391, 0.7508, 0.9173], ["O", "1a", 0.0211, 0.7486, 0.414], ["O", "1a", 0.102, 0.5628, 0.1973], ["O", "1a", 0.142, 0.929, 0.1876], ["O", "1a", 0.1646, 0.2498, 0.9761], ["O", "1a", 0.4092, 0.7999, 0.7229], ["O", "1a", 0.4951, 0.4618, 0.4624], ["O", "1a", 0.5022, 0.2222, 0.7692], ["O", "1a", 0.557, 0.0971, 0.4791], ["O", "1a", 0.6768, 0.2659, 0.2554], ["O", "1a", 0.5812, 0.446, 0.9574], ["O", "1a", 0.6062, 0.0854, 0.0024], ["O", "1a", 0.7065, 0.7883, 0.2196], ["O", "1a", 0.9481, 0.3076, 0.4595], ["O", "1a", 0.9581, 0.9444, 0.7037]], "relaxed_in": "r²SCAN+U (U = 2.5 eV on Fe)", "before_relaxation": {"source": "a calculated one from the Materials Project", "space_group": "P1", "cell": {"a": 5.164, "b": 7.139, "c": 10.358, "alpha": 88.76, "beta": 87.21, "gamma": 89.69}, "sites": [["Mg", "1a", 0, 0, 0], ["Fe", "1a", 0.1025, 0.538, 0.4976], ["Fe", "1a", 0.4913, 0.0138, 0.2125], ["Fe", "1a", 0.6159, 0.0226, 0.6755], ["Fe", "1a", 0.9802, 0.4978, 0.0046], ["P", "1a", 0.1127, 0.7827, 0.7495], ["P", "1a", 0.4993, 0.2508, 0.9363], ["P", "1a", 0.6115, 0.288, 0.4306], ["P", "1a", 0.9844, 0.749, 0.2407], ["O", "1a", 0.0299, 0.6111, 0.6743], ["O", "1a", 0.0471, 0.7558, 0.8979], ["O", "1a", 0.0537, 0.7469, 0.3859], ["O", "1a", 0.0797, 0.5678, 0.1777], ["O", "1a", 0.1266, 0.924, 0.1719], ["O", "1a", 0.1997, 0.244, 0.9729], ["O", "1a", 0.4074, 0.8148, 0.726], ["O", "1a", 0.4462, 0.4531, 0.4843], ["O", "1a", 0.5365, 0.2168, 0.7892], ["O", "1a", 0.5429, 0.1032, 0.5086], ["O", "1a", 0.5673, 0.254, 0.2887], ["O", "1a", 0.6136, 0.4392, 0.9679], ["O", "1a", 0.6301, 0.0849, 0.0121], ["O", "1a", 0.6935, 0.7805, 0.2245], ["O", "1a", 0.8982, 0.3345, 0.4547], ["O", "1a", 0.9676, 0.9638, 0.7071]]}}, "notes_on_the_results": {"notes": ["The crystal's relaxation moved far from the starting structure.", "Through its 4 O, Mg shares corners with 4 Fe and 4 P. Through its 4 to 6 O, each Fe shares an edge with 0 to 1 P, and corners with 0 to 2 Mg, 0 to 3 Fe (Fe–O–Fe 121 to 152°) and 3 to 4 P. Through its 4 O, each P shares an edge with 0 to 1 Fe, and corners with 0 to 2 Mg and 3 to 4 Fe.", "No other structure of this formula was found to lie lower.", "Occupations of the d shells' natural orbitals, out of 1 for each spin, with U = 2.5 eV on Fe: Fe1, majority 1.00, 0.99 × 4 and minority 0.22, 0.20, 0.16, 0.12, 0.08; Fe2, majority 1.00 × 3, 0.99, 0.98 and minority 0.99, 0.12, 0.07, 0.05, 0.03; Fe3, majority 0.99 × 5 and minority 0.21, 0.20, 0.17, 0.13, 0.09; Fe4, majority 1.00 × 4, 0.98 and minority 0.99, 0.12, 0.05, 0.04, 0.03.", "The electrons with a U may settle in several states, and this is the lowest that a search found in this cell."]}, "run_times": {"relaxation_and_ground_state": ["The learned potential PET-OMat, first guess at the structure, which DFT may not use (25 atoms): 13 s on 4 vCPUs (AMD EPYC).", "r²SCAN+U single point, 46 runs (spin-polarised): from 8 s (50 atoms, 8 k-points, light settings) to 2.5 min (25 atoms, 120 k-points) on 16 vCPUs, summing to 25 min.", "r²SCAN+U single point, 10 runs (25 atoms, 16 k-points, light settings): from 27 s to 51 s (spin-polarised) on 4 vCPUs (Intel Xeon), summing to 7.9 min.", "r²SCAN+U search for the lowest filling of the orbitals (25 atoms, 8 k-points, spin-polarised, light settings): 5.1 min on 4 vCPUs (Intel Xeon).", "r²SCAN+U search for the lowest filling of the orbitals (50 atoms, 6 k-points, spin-polarised, light settings): 45 s on 16 vCPUs (AMD EPYC).", "r²SCAN+U relaxation, 4 runs (25 atoms, 30 k-points, spin-polarised): from 35 s (2 steps) to 3.8 min (15 steps) on 16 vCPUs (Intel Xeon), summing to 8.8 min.", "r²SCAN+U single point with band energies, 2 runs (50 atoms, 60 k-points, spin-polarised): 1.9 min (bands at 54 k-points) and 5.6 min (bands at 96 k-points) on 16 vCPUs.", "Together these used 12 vCPU-hours."]}}